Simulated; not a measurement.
{"formula": "C18H17IO3", "space_group": "P2_1", "property": "refractive index and optical absorption", "method": {"name": "r²SCAN+rVV10 by independent particles, moved to HSE06's gap, without excitons, local fields, phonons or spin–orbit coupling", "program": "dft", "known_error": "In our tests on three crystals of molecules or rare-gas atoms the refractive index was 6 to 9% too high, partly because their relaxed cells are denser than the measured ones."}, "notes": ["Local fields, which are strong in a molecule or a molecular ion, would lower the index most along its bonds, and can halve the birefringence, though they hardly changed a carbonate's. If p, d or f levels of I form a band edge, spin–orbit coupling mixes them, which can brighten a weak or forbidden transition, though not one that parity forbids, and can shrink the spread between polarisations.", "The onsets rest on HSE06's gap, which is too narrow in such crystals, and leave out excitons, which lower a real edge and so take back much of that error, or reverse it. In our two tests, that gap lay 0.3 and 0.4 eV above the measured edge of absorption.", "Coordinates of k are in the reciprocal axes of the conventional cell."], "caution": "The crystal's structure or ground state is in some doubt; see the notes after the results.", "values": {"refractive_index_at_long_wavelengths": 1.79, "electronic_permittivity": 3.22, "refractive_index_at_589_nm": 1.85, "refractive_index_at_589_nm_by_polarisation": {"along b": 1.72, "at 40° from a": 1.79, "at 38° from c": 2.01}, "birefringence_at_long_wavelengths": 0.245, "birefringence_at_589_nm": 0.282, "abbe_number": 20, "onset_of_direct_absorption_at_1_per_μm_eV": 4.01, "onset_above_band_gap_eV": 1.28, "onset_of_direct_absorption_at_10_per_μm_eV": 4.49, "direct_absorption_at_589_nm_per_μm": 0, "efficiency_of_an_ideal_solar_cell_0.5_μm_thick_by_direct_absorption_percent": 1.4}, "structure": {"cell": {"a": 9.571, "b": 6.902, "c": 11.591, "beta": 92.21}, "sites": [["C", "2a", 0.0096, 0.005, 0.1281], ["C", "2a", 0.0172, 0.3462, 0.8011], ["C", "2a", 0.0349, 0.5048, 0.2655], ["C", "2a", 0.0625, 0.6761, 0.1905], ["C", "2a", 0.0596, 0.2351, 0.5338], ["C", "2a", 0.1157, 0.9983, 0.0506], ["C", "2a", 0.1149, 0, 0.6945], ["C", "2a", 0.1285, 0.3661, 0.7166], ["C", "2a", 0.1582, 0.1929, 0.6392], ["C", "2a", 0.1695, 0.6721, 0.1122], ["C", "2a", 0.1966, 0.831, 0.0432], ["C", "2a", 0.3105, 0.186, 0.6057], ["C", "2a", 0.3423, 0.1736, 0.4886], ["C", "2a", 0.4098, 0.6594, 0.4672], ["C", "2a", 0.4049, 0.1671, 0.2537], ["C", "2a", 0.4249, 0.1863, 0.6839], ["C", "2a", 0.4379, 0.6727, 0.3511], ["C", "2a", 0.4778, 0.1631, 0.4514], ["H", "2a", 0.0476, 0.7574, 0.4405], ["H", "2a", 0.0587, 0.3715, 0.2192], ["H", "2a", 0.0561, 0.6317, 0.8649], ["H", "2a", 0.0579, 0.1139, 0.4733], ["H", "2a", 0.1093, 0.5099, 0.34], ["H", "2a", 0.0942, 0.3651, 0.4902], ["H", "2a", 0.128, 0.8845, 0.6317], ["H", "2a", 0.135, 0.1214, -0.0047], ["H", "2a", 0.1859, 0.9663, 0.768], ["H", "2a", 0.2311, 0.541, 0.1039], ["H", "2a", 0.2799, 0.8241, 0.9825], ["H", "2a", 0.2578, 0.1752, 0.4243], ["H", "2a", 0.2702, 0.6053, 0.5798], ["H", "2a", 0.3352, 0.0418, 0.2589], ["H", "2a", 0.3445, 0.301, 0.2619], ["H", "2a", 0.3506, 0.6742, 0.2889], ["H", "2a", 0.4556, 0.1652, 0.1713], ["O", "2a", 0.1833, 0.5241, 0.7013], ["O", "2a", 0.2763, 0.6473, 0.4988], ["O", "2a", 0.4857, 0.6582, 0.6604], ["I", "2a", 0.406, 0.2123, 0.8647]], "relaxed_in": "r²SCAN+rVV10", "starting_structure": "a measured one from the Crystallography Open Database"}, "ground_state": {"method": "r²SCAN+rVV10", "program": "dft", "energy_above_hull_meV_per_atom": 193, "magnetic_order": "none"}, "notes_on_the_results": {"notes": ["Every transition is moved up by 0.81 eV, which makes the least direct gap 2.76 eV, as in HSE06. The band gap in HSE06 is 2.73 eV, and without phonons nothing is absorbed between the two.", "The transition across r²SCAN+rVV10's least direct gap, at a point near k = (0.33, 0, −0.12), is forbidden or nearly so: its Kane energy 2|p|²/m is under 0.01 eV. The first transition at that point whose mean Kane energy is 1 eV or more lies 2.44 eV higher.", "Direct absorption that is under 1 per μm, but can still matter in a thick piece, begins at the least direct gap of 2.76 eV.", "Some polarisation reaches 1 per μm at 3.97 eV, and at 4.23 eV all of them do, a spread of 0.27 eV. The first polarisation lies at 31° from c and the last at 36° from a, 20° apart. In between, the strongest absorption falls back to 1.2 per μm, at 4.12 eV.", "Up to 10 eV, the mean ε₂, smoothed by 0.1 eV, has 5 peaks, of which the lowest in energy and the most prominent are 2.5 at 4.6 eV, 4.5 at 5.2 eV, 3.2 at 6.0 eV and 1.9 at 8.2 eV.", "Sunlight (AM1.5G) offers 3.7 mA/cm² above the band gap of 2.73 eV, of which a film 500 nm thick on a mirror, with no reflection at its front, absorbs 0.6. With only the radiative loss of a perfect absorber with that gap, a film's efficiency would be 1.4%.", "The remaining notes are on the crystal's structure and ground state.", "In our tests on crystals of molecules, so narrow a gap in r²SCAN+rVV10 was typically 25 to 40% narrower than HSE06's, which may itself be too narrow."]}, "run_times": {"this_property": ["HSE06 single point with band energies (78 atoms, 18 k-points, bands at 7 k-points): 82 s on 32 vCPUs (Intel Xeon).", "r²SCAN+rVV10 single point with independent-particle optics (78 atoms, 24 k-points, 310 bands, k·p interpolation between the k-points): 2.0 min on 16 vCPUs (Intel Xeon).", "r²SCAN+rVV10 single point with independent-particle optics (78 atoms, 24 k-points, 1 k-point for the optics, 101 empty bands): 70 s on 16 vCPUs (Intel Xeon).", "Together these used 95 vCPU-minutes."]}}